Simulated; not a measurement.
{"formula": "CsBa2UO5", "space_group": "Immm", "property": "refractive index and optical absorption", "method": {"name": "r²SCAN+U by independent particles, moved to HSE06's gap, without excitons, local fields, phonons or spin–orbit coupling", "program": "dft", "known_error": "We have no test on magnets, and in our tests on 54 other crystals with direct gaps over 1.2 eV, it missed the refractive index measured below the gap by 3% on average."}, "notes": ["In a magnet one shift for all transitions is crude, and those within an ion's own shell, which colour many such crystals, are missing. With uranium, spin–orbit coupling could lower the edge by anything from almost nothing to about 1.2 eV, and no value from this spectrum is corrected for that. If p, d or f levels of uranium form a band edge, spin–orbit coupling mixes them, which can brighten a weak or forbidden transition, though not one that parity forbids, and can shrink the spread between polarisations. r²SCAN+U misplaces the f levels of uranium, so the transitions from or to them are unreliable.", "Spin–orbit coupling, which is left out, splits a partly filled f shell, and may change the gap and this spectrum markedly.", "The onsets share the error of HSE06's gap. We have no test on such magnets, and in our tests on four magnetic dioxides of actinides HSE06 missed the measured gap by 0.3 eV on average.", "The remaining notes are on the crystal's structure and ground state.", "The ground state's moments on uranium are the spins alone, without the orbital moments that spin–orbit coupling brings. The real moments on uranium, and their order, may be quite different, or they may vanish.", "In our tests on UO₂, CeO₂ and CeF₃, the gap in r²SCAN+U was about 1 to 3 eV too narrow (against the measured gaps in Chen and Kaltsoyannis, J. Phys. Chem. C 126, 11426, 2022; Lukens et al., Chemical Science, 2023; and Itoh et al., Journal of Luminescence, 2009).", "With spin–orbit coupling a gap in r²SCAN+U is usually too narrow, so it needn't be nearer the real one than the gap without.", "r²SCAN+U can choose the wrong magnetic order, or give one to a crystal that really has none."], "caution": "Some of these results are doubtful; see the notes after them.", "structure": {"cell": {"a": 4.435, "b": 6.722, "c": 12.256}, "sites": [["Cs", "2a", 0, 0, 0], ["Ba", "4j", 0.5, 0, 0.2735], ["U", "2c", 0.5, 0.5, 0], ["O", "2d", 0.5, 0, 0.5], ["O", "8l", 0, 0.2115, 0.3689]], "relaxed_in": "r²SCAN+U (U = 1 eV on uranium)", "starting_structure": "a calculated one from the Alexandria database"}, "values": {"refractive_index_at_long_wavelengths": 1.92, "electronic_permittivity": 3.68, "refractive_index_at_589_nm": 1.96, "refractive_index_at_589_nm_by_polarisation": {"along a": 1.92, "along b": 1.94, "along c": 2.01}, "birefringence_at_long_wavelengths": 0.077, "birefringence_at_589_nm": 0.082, "abbe_number": 34, "onset_of_direct_absorption_at_1_per_μm_eV": 4.96, "onset_above_band_gap_eV": 1.54, "onset_of_direct_absorption_at_10_per_μm_eV": 5.46, "direct_absorption_at_589_nm_per_μm": 0, "efficiency_of_an_ideal_solar_cell_0.5_μm_thick_by_direct_absorption_percent": 0.3}, "ground_state": {"method": "r²SCAN+U", "program": "dft", "energy_above_hull_meV_per_atom": 0, "magnetic_order": "antiferromagnetic"}, "notes_on_the_results": {"notes": ["Every transition is moved up by 1.14 eV, which makes the least direct gap 3.47 eV, as in HSE06. The band gap in HSE06 is 3.42 eV, and without phonons nothing is absorbed between the two.", "The transition across r²SCAN+U's least direct gap is forbidden or nearly so: its Kane energy 2|p|²/m is under 0.01 eV. No transition at that point up to 3.0 eV higher has a mean Kane energy of 1 eV.", "Direct absorption that is under 1 per μm, but can still matter in a thick piece, begins at the least direct gap of 3.47 eV.", "Some polarisation reaches 1 per μm at 3.86 eV, but from 4.34 to 4.94 eV none does, and only at 5.04 eV do they all. By axis, it is first reached at 5.04 eV along a, 4.95 eV along b and 3.86 eV along c. In between, the strongest absorption falls back to 0.37 per μm, at 4.79 eV.", "Up to 10 eV, the mean ε₂, smoothed by 0.1 eV, has a peak of 5.3 at 8.0 eV.", "A weaker band lies below the main absorption, and the onset at 1 per μm may be either's.", "The remaining notes are on the crystal's structure and ground state.", "One compound that might be among its lowest competing phases, Ba₁₇U₁₁O₄₂ (from the Materials Project, space group P-1, with 70 atoms in its primitive cell), went uncalculated, so the energy above the hull may be too low."]}, "run_times": {"this_property": ["HSE06 single point with band energies, 2 runs (18 atoms, 3×3×3 k-mesh, bands at 5 k-points, spin-polarised): 5.3 min each on 16 vCPUs (AMD EPYC).", "PBEsol+U single point, 2 runs (18 atoms, 8 k-points, spin-polarised): 11 to 14 s each on 4 vCPUs.", "PBEsol+U search for the lowest filling of the orbitals (18 atoms, 8 k-points, spin-polarised, light settings): 7 s on 4 vCPUs (AMD EPYC).", "r²SCAN+U single point with independent-particle optics, 2 runs (18 atoms, 96 k-points, spin-polarised): 37 s (1 k-point for the optics, 74 empty bands) and 16 min (115 empty bands, k·p interpolation between the k-points) on 16 vCPUs (AMD EPYC).", "Together these used 7.2 vCPU-hours."]}}